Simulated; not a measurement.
{"formula": "Y2RhPtGa4", "space_group": "Amm2", "property": "plasma frequency and Fermi velocity", "method": {"name": "r²SCAN", "program": "The DFT code and BoltzTraP2 26.3.1", "known_error": "In our tests on 28 metals, its plasma frequencies missed the measured ones by 13% in the median and were mostly too high, most of all in the magnets Fe and FeSn, at 1.7 and 2.6 times the measured."}, "notes": ["BoltzTraP2 interpolated the bands from 630 irreducible k-points. The sums over the Fermi surface are at 300 K, without spin–orbit coupling. The plasma frequency is Drude's, unscreened. All electrons are taken to have one mean free path λ, which isn't calculated. Correlations that make electrons heavier are left out."], "values": {"plasma_frequency_eV": 4.4, "rms_fermi_velocity_1e5_m_per_s": 5.22, "resistivity_times_mean_free_path_1e-16_ohm_m2": 14.3, "lowest_plasma_frequency_eV": 3.66, "highest_plasma_frequency_eV": 5.11, "resistivity_times_mean_free_path_along_best_axis_1e-16_ohm_m2": 10.7, "resistivity_times_mean_free_path_along_worst_axis_1e-16_ohm_m2": 20.0}, "structure": {"cell": {"a": 6.648, "b": 4.327, "c": 10.141}, "sites": [["Y", "2a", 0, 0, 0], ["Y", "2b", 0.5, 0, 0.1652], ["Rh", "2a", 0, 0, 0.2856], ["Pt", "2b", 0.5, 0, 0.8773], ["Ga", "4c", 0.1932, 0, 0.7144], ["Ga", "4c", 0.3024, 0, 0.4471]], "relaxed_in": "r²SCAN", "starting_structure": "a calculated one from the Open Quantum Materials Database"}, "ground_state": {"method": "r²SCAN", "program": "dft", "energy_above_hull_meV_per_atom": 23, "magnetic_order": "none"}, "notes_on_the_results": {"notes": ["The plasma frequency is 5.11 eV along b, 4.30 along c and 3.66 along a, with a root mean square of 4.40. On their own k-mesh, these sums have 0.49 states per eV and atom at the Fermi level.", "The resistivity times λ is 10.7 × 10⁻¹⁶ Ω m² along b, 14.9 along c and 20.0 along a, with a harmonic mean of 14.3."]}, "run_times": {"this_property": ["r²SCAN single point with band energies (8 atoms, 288 k-points, bands at 102 k-points): 24 s on 4 vCPUs (AMD EPYC).", "r²SCAN single point with band energies, 4 runs (8 atoms, 288 k-points): from 11 s (bands at 240 k-points) to 19 s (bands at 320 k-points) on 16 vCPUs (AMD EPYC), summing to 62 s.", "BoltzTraP2, band interpolation and Boltzmann transport, 3 runs (8 atoms): from 7 s (5 bands, 102 irreducible k-points) to 9 s (6 bands, 630 irreducible k-points) on 4 vCPUs (AMD EPYC), summing to 25 s.", "Together these used 20 vCPU-minutes."]}}